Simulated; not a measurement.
{"formula": "AgInS2", "space_group": "R-3m", "property": "point defect", "of": {"defect": "In on Ag's site"}, "method": {"name": "r²SCAN supercell at one k-point, searched from several starting structures in PBEsol, corrected for its size, and set against HSE06's band edges", "program": "VASP 6.6.1, with our DFT code for the band edges and the permittivity, and pydefect 0.10.1 for the correction", "known_error": "This sort of defect wasn't checked systematically, but donors' levels deeper than 0.1 eV were 0.4 eV from measured ones on average, and anion vacancies' 0.6 eV; formation energies were 0.5 eV off for Schottky and Frenkel pairs, nearly all in halides, and a like calculation of neutral oxygen vacancies was 0.8 eV off."}, "notes": ["Charges from +2 to 0 were calculated, in a supercell of 48 atoms whose images lie 10.2 Å apart. There, at one mean-value k-point, away from Γ, VASP relaxed eight defect structures with PBEsol, and then, with r²SCAN, the best at each charge that the defect held. A relaxation stops, often at its first step in the second functional, once it is predicted to gain under 4 meV more in the first or 8 meV in the second, and that gain is counted. One that runs out of steps may have up to 50 meV left. The size correction (after Kumagai and Oba) uses a static permittivity of 17 to 28 by axis. Across a direct gap of only 0.43 eV that permittivity may be too large, and so the correction too small.", "The remaining notes are on the crystal's structure and ground state.", "The measured crystal that matches it was made under high pressure, and may be only metastable at normal pressure.", "A real form can lie above another if it is made at high pressure or temperature. DFT can also misrank two forms, as r²SCAN puts rutile above anatase, and hcp Co above bcc.", "r²SCAN puts Cu's and Ag's filled d levels too high, so such a compound's gap is typically 0.6 to 1.1 eV too narrow, and can close."], "caution": "Some of these results are doubtful; see the notes after them.", "values": {"host_band_gap_eV": 0.91, "stable_charges": [2, 1], "further_charges_may_be_stable": true, "transition_levels": [{"charges": "+2/+1", "above_valence_band_eV": null, "below_conduction_band_eV": null}], "formation_energy_with_fermi_level_at_valence_band_top_eV": {"+2": -1.07, "+1": null}, "formation_energy_with_fermi_level_in_mid_gap_eV": -0.16, "growth_for_these_energies": {"favours_the_defect": "most", "chemical_potentials_from_elements_at_0_K_eV": {"In": -1.43, "Ag": 0.0}, "in_equilibrium_with": ["the phases into which the crystal would decompose, in its place", "elemental Ag", "solid AgIn₅S₈ from the Materials Project"]}, "opposite_growth": {"chemical_potentials_from_elements_at_0_K_eV": {"In": -1.94, "Ag": -0.17}, "in_equilibrium_with": ["the phases into which the crystal would decompose, in its place", "solid Ag₂S from the Materials Project", "solid AgS₂ (structure by analogy)"], "adds_to_formation_energy_eV": 0.34}}, "structure": {"cell": {"a": 3.787, "c": 19.266}, "sites": [["Ag", "3a", 0, 0, 0], ["In", "3b", 0, 0, 0.5], ["S", "6c", 0, 0, 0.2442]], "relaxed_in": "r²SCAN", "starting_structure": "a calculated one from the Materials Project"}, "ground_state": {"method": "r²SCAN", "program": "our DFT code", "energy_above_hull_meV_per_atom": 44, "magnetic_order": "none"}, "notes_on_the_results": {"notes": ["Aligned by the mean electrostatic potential, HSE06's valence-band top lies 0.45 eV below r²SCAN's, and its conduction-band bottom 0.07 eV above r²SCAN's, whose gap is 0.38 eV with the supercell's settings. Unless it is said below, a deep level stays put while those edges move, so its depth changes by that edge's shift.", "The level (+2/+1) isn't settled: at a charge of +1, not every starting structure settled in the search for a distortion that traps its electron. Whatever that state's energy, the charges +2 and 0 cross 0.88 eV above the valence-band top and 0.03 eV below the conduction-band bottom.", "At a charge of +2, it has 6 S at 2.65 to 2.68 Å, where Ag had 6 S at 2.78 Å. At a charge of 0, it has 6 S at 2.77 Å, where Ag had 6 S at 2.78 Å.", "These energies put the crystal 13 meV per atom above its competing phases of other formulas, which is within the functional's error, so it is taken as level with them, which narrows the chemical potentials' range or fixes them.", "No run was made at a negative charge, since the search stops where PBEsol shows no level of the defect's own for more electrons, so such a state isn't ruled out.", "These further numbers aren't settled. With a calculated band mass of 0.43 free-electron masses, a hydrogen-like model would bind the electron at a charge of +1 by roughly 0.04 eV.", "Whether a charge more negative than +1 is stable isn't known, since that turns on an energy that this method can't give.", "These numbers aren't settled, and are only for information. With the Fermi level at the valence-band top, the formation energy came out at −0.20 eV or less at a charge of +1 and 0.69 eV at 0. A bound isn't a run's energy, but that of the next charge with a weakly bound carrier added.", "With the Fermi level less than 0.54 eV above the valence-band top its energy is below zero, so it would form until it had pushed the Fermi level back.", "Places off the site weren't searched at a charge of +2, and so small an ion may lie lower at one. Only the nearest neighbours are listed, so longer bonds may be left out.", "The remaining notes are on the crystal's structure and ground state.", "The crystal lies 44 meV per atom above another structure of this formula, a measured one (COD 1509402) in space group I-42d."]}, "run_times": {"this_property": ["Our DFT code, r²SCAN single point (4 atoms, 108 k-points): 2 s on 4 vCPUs (AMD EPYC).", "Our DFT code, HSE06 single point with band energies (4 atoms, 196 k-points, bands at 2 k-points): 20 s on 16 vCPUs (AMD EPYC).", "Our DFT code, HSE06 single point (4 atoms, 196 k-points): 10 s on 16 vCPUs (AMD EPYC).", "Our DFT code, r²SCAN single point with band energies (4 atoms, 256 k-points, bands at 4 k-points): 3 s on 4 vCPUs (AMD EPYC).", "Our DFT code, r²SCAN DFPT Γ-point phonons, permittivity and Born charges with their ground state (4 atoms, 500 k-points, 2,916-point k-mesh for the density and further k-points of its own for the field's response): 32 s on 16 vCPUs (AMD EPYC).", "pydefect, finite-size charge corrections, 4 runs: 2 s each on 4 vCPUs, summing to 8 s.", "Its runs, timed or not, include those on the perfect crystal, and any on an element, but not those behind its hull of competing phases."]}}